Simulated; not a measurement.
{"formula": "Y2Fe2RhIr2B4", "space_group": "Fmmm", "property": "orbital make-up of the electronic states", "method": {"name": "r²SCAN, with Löwdin's projections of the states", "program": "our DFT code", "known_error": "In our tests on 61 crystals, our DFT code and VASP agreed within 0.05 eV on a centre and 1 point on a share nine times in ten, but another choice of orbitals often changes a share by 10 to 60% of itself, and typically moves a centre by 0.1 eV, or by 0.3 for an early metal's d and 0.7 for a metal's p."}, "notes": ["Our DFT code projects the states on free atoms' orbitals, made orthogonal by Löwdin's method, and our own script averages over energy, so counts and shares are approximate.", "A shell's centre is the mean energy of the middle 80% of its filled states, over all its element's atoms, and its marks are the means around their 10% and 90% points. Its count includes its share of the bonds, so a formally empty shell has one too.", "Energies are from the Fermi level, and states are counted down to −12 eV, or −17 for Y 4d and B 2p. A shell may have gaps between its marks, so its centre is a mean and needn't be a level. Weight in a distant band can pull a mark far out, and the centre too.", "Densities of states are of both spins, and are converged to about 5%, except beside narrow peaks and in dips. Those at the Fermi level are averaged over about 0.1 eV, so beside a steep edge they take in its tail.", "The rest of the states lies in shells that aren't named, such as most elements' outer s, or in no orbital, as between the atoms. Most metals' empty p shells aren't projected on, so their neighbours' counts and shares take in part of that weight.", "The d shell of Y is wide enough to take in part of the neighbours' states, so its weight in the filled states and at the Fermi level can be too high.", "These states are calculated without spin–orbit coupling, which would split Ir 5d.", "The remaining notes are on the crystal's structure and ground state.", "r²SCAN puts the magnetic metals Cr, Fe and Co too low in energy beside many of their compounds, so one that has been made can seem unstable, most of all where that element is among its competing phases."], "structure": {"cell": {"a": 5.338, "b": 9.491, "c": 11.033}, "sites": [["Y", "8i", 0, 0, 0.3545], ["Fe", "8f", 0.25, 0.25, 0.25], ["Rh", "4a", 0, 0, 0], ["Ir", "8e", 0.25, 0.25, 0], ["B", "16m", 0, 0.1643, 0.1404]], "relaxed_in": "r²SCAN", "starting_structure": "a calculated one from the Open Quantum Materials Database"}, "values": {"filled_shells": {"Y 4d": {"electrons_per_atom": 1.9, "centre_eV": -3.01, "lower_mark_eV": -7.3, "upper_mark_eV": -0.5}, "Fe 3d": {"electrons_per_atom": 6.9, "centre_eV": -1.88, "lower_mark_eV": -4.4, "upper_mark_eV": -0.5}, "Rh 4d": {"electrons_per_atom": 8.2, "centre_eV": -3.14, "lower_mark_eV": -6.0, "upper_mark_eV": -1.2}, "Ir 5d": {"electrons_per_atom": 7.8, "centre_eV": -3.5, "lower_mark_eV": -6.8, "upper_mark_eV": -0.9}, "B 2p": {"electrons_per_atom": 2.5, "centre_eV": -3.83, "lower_mark_eV": -6.5, "upper_mark_eV": -1.3}}, "states_at_the_fermi_level_per_eV_per_atom": 0.48, "mean_states_per_eV_per_atom_in_ranges_from_the_fermi_level": {"−1.5 to 0 eV": 0.86, "−0.3 to 0 eV": 0.49, "0 to 0.3 eV": 0.31, "0 to 1.5 eV": 0.35}, "shares_at_the_fermi_level_percent": {"Fe 3d": 39, "Y 4d": 18, "B 2p": 15, "Ir 5d": 13, "Rh 4d": 7, "the rest": 9}, "states_at_the_fermi_level_per_eV_per_atom_of_its_element": {"Y 4d": 0.48, "Fe 3d": 1.04, "Rh 4d": 0.35, "Ir 5d": 0.35, "B 2p": 0.2}}, "ground_state": {"method": "r²SCAN", "program": "our DFT code", "energy_above_hull_meV_per_atom": 90, "magnetic_order": "none"}, "notes_on_the_results": {"notes": ["Within 1.5 eV of the Fermi level the density of states, per eV and atom and averaged over about 0.1 eV, is highest (1.35) at −1.30 eV. It stays above half of that from −1.98 to −0.43 eV, which reaches beyond those 1.5 eV. Within 1.5 eV of the Fermi level it is lowest (0.20) at +0.30 eV."]}, "run_times": {"this_property": ["Our DFT code, r²SCAN single point with density of states (11 atoms, 8×8×8 k-mesh, 15×15×15 k-mesh for the density of states): 36 s on 16 vCPUs (AMD EPYC)."]}}